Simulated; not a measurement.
{"formula": "CaFeO3", "space_group": "R-3c", "property": "magnetic ordering temperature, exchange couplings and magnons", "method": {"name": "r²SCAN linear response, with a classical Monte Carlo", "program": "The DFT code and UppASD 6.0.2"}, "notes": ["These values belong to the calculated collinear order, which may well not be the real one, and another order would have others.", "The spins are turned slightly, with all the electrons free to relax, and the energy is mapped on E = −Σ J e·e over pairs of unit vectors, so a positive J favours parallel spins.", "The response leaves out the U with which the crystal was relaxed.", "The model leaves out anisotropy, which can hold a collinear order against a small gain.", "The Curie–Weiss temperature is much rougher than an ordering temperature, and can have the wrong sign where couplings compete.", "A coupling's neighbours are the number of such pairs that an atom of its first site has, on average.", "The remaining notes are on the crystal's structure and ground state.", "r²SCAN+U can choose the wrong magnetic order, or give one to a crystal that really has none."], "caution": "Some of these results are doubtful; see the notes after them.", "structure": {"cell": {"a": 5.367, "c": 12.894}, "sites": [["Ca", "6a", 0, 0, 0.25], ["Fe", "6b", 0, 0, 0], ["O", "18e", 0.437, 0, 0.25]], "relaxed_in": "r²SCAN+U (U = 2.5 eV on Fe)", "starting_structure": "a calculated one from the Open Quantum Materials Database"}, "values": {"curie_temperature_K": null, "mean_field_temperature_K": null, "curie_weiss_temperature_K": 643, "model_keeps_the_order": false, "magnon_bandwidth_meV": null, "mean_spins_with_what_they_induce_μB": {"Fe": 3.95}, "chief_couplings": [{"pair": "Fe–Fe", "distance_Å": 3.77, "neighbours": 6, "J_meV": 41.2}, {"pair": "Fe–Fe", "distance_Å": 5.3, "neighbours": 6, "J_meV": -3.9}, {"pair": "Fe–Fe", "distance_Å": 5.37, "neighbours": 6, "J_meV": -3.2}, {"pair": "Fe–Fe", "distance_Å": 7.54, "neighbours": 6, "J_meV": -3.3}]}, "ground_state": {"method": "r²SCAN+U", "program": "dft", "energy_above_hull_meV_per_atom": 9, "magnetic_order": "ferromagnetic"}, "notes_on_the_results": {"notes": ["An oxide or a halide without a gap is often a false metal, whose couplings can be far from the real crystal's.", "In this calculation it is a metal. The moment on O (0.18 μB) counts as induced, and not as a spin. Induced moments are by Hirshfeld's partitioning.", "All of one atom's couplings add up to: Fe +166 meV. The model fades them out between 12 and 24 Å, and each sum is of the faded ones, though the chief couplings are given whole.", "Cooled in UppASD, the model ends in a spiral with a period of about 30 Å, 0.87 meV per spin below this order. That gain is 1.0% of the cooled state's energy. In that state the Fe–Fe pairs at 3.77 Å that are parallel in this order have a mean cosine of +0.90, and the Fe–Fe pairs at 11.31 Å that are parallel in this order have a mean cosine of +0.22.", "In a classical Monte Carlo (UppASD) the cooled state orders at 175 K, against 649 K in mean field. Since that state isn't the collinear order that was calculated, neither of its temperatures is given as a value. Couplings from small turns may not hold so far from the calculated order, so they suggest only that turning some spins would lower it.", "The response is on a k-mesh of 1,024 points, with a smearing of 0.1 eV.", "A metal's distant couplings converge slowly. In our test on 142 metals of up to 16 atoms, by the force theorem, a k-mesh 1.5 times as fine, with the couplings faded out by 36 Å, changed the mean-field temperature by a median 1%. It changed those stiffnesses and magnon speeds that we would give as values by a median 3%, and one in ten by over 14%, and it reversed the order's stability against small turns in 9 of the metals.", "The remaining notes are on the crystal's structure and ground state.", "The crystal lies 9 meV per atom above another structure of this formula, one from the Materials Project in space group Pnma.", "The Fe ions lie on a symmetry axis and, by a rough count from the net moment, may have their d level partly filled, and no run started from a Jahn–Teller distortion that alternates from ion to ion. So r²SCAN+U could have missed a gap that needs such a distortion, or an order of the orbitals or charges.", "The crystal comes out as a metal with its U, which suits insulators: a U favours moments, and an order of charges or orbitals that would open a gap can be missed."]}, "run_times": {"this_property": ["r²SCAN single point (10 atoms, 5×5×5 k-mesh, spin-polarised, light settings): 4 s on 4 vCPUs (AMD EPYC).", "r²SCAN single point with exchange couplings (10 atoms, 1,024 k-points, spin-polarised): 18 min on 4 vCPUs (Intel Xeon).", "UppASD, classical Heisenberg Monte Carlo temperature scan with the model's ground state (2 spins and 1,074 couplings per cell, supercells of some thousands of spins): 11 min on 2 vCPUs (Intel Xeon).", "Together these used 96 vCPU-minutes."]}}